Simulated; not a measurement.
{"formula": "Tl3SmBi2Se6", "space_group": "C2/m", "property": "relaxed structure and formation energy", "method": {"name": "r²SCAN+rVV10", "program": "Our DFT code, and our DFT code for spin–orbit coupling"}, "notes": ["A learned potential took the relaxation's first steps, and DFT finished it. No distortion of lower symmetry was looked for, except any that an order of spins or orbitals brings, so the crystal may be unstable against one.", "The values with spin–orbit coupling rest on a further run, with no atom moved. All the others leave it out. In our tests on four compounds of Pb, formation energies lay 0.12 eV per atom below measured enthalpies on average without the coupling, and 0.03 below with it.", "The hull is built from a list of measured and predicted phases of these elements, in the same method. Most of those were relaxed by a learned potential and then loosely by DFT, which in a few left the potential's cell as it was.", "A label such as Tl1 counts that element's sites, in the structure's order.", "Our list of phases has no other structure of this formula, so none was compared.", "Sm is calculated as trivalent, with its 4f electrons held in the core, so their moment and levels are left out. Its PAW file is pslibrary's, regenerated with an added f projector that was set by agreement with VASP.", "Its two gaps alone don't show whether spin–orbit coupling has inverted the bands.", "Without spin–orbit coupling, the gap in r²SCAN+rVV10 of a compound of Pb, Bi or Po can be far wider than the real one, as it is in PbTe and Bi₂Te₃.", "With spin–orbit coupling a gap in r²SCAN+rVV10 is usually too narrow, unless the bands are inverted, so it needn't be nearer the real one than the gap without."], "structure": {"cell": {"a": 7.348, "b": 12.726, "c": 7.972, "beta": 107.9}, "sites": [["Tl", "2a", 0, 0, 0], ["Tl", "4g", 0, 0.3339, 0], ["Sm", "2d", 0, 0.5, 0.5], ["Bi", "4h", 0, 0.1665, 0.5], ["Se", "4i", 0.2399, 0, 0.7142], ["Se", "8j", 0.2377, 0.3343, 0.7157]], "relaxed_in": "r²SCAN+rVV10", "before_relaxation": {"source": "a calculated one from the Alexandria database", "space_group": "C2/m", "cell": {"a": 7.453, "b": 12.908, "c": 8.075, "beta": 107.93}, "sites": [["Tl", "2a", 0, 0, 0], ["Tl", "4g", 0, 0.3337, 0], ["Sm", "2d", 0, 0.5, 0.5], ["Bi", "4h", 0, 0.1664, 0.5], ["Se", "4i", 0.2393, 0, 0.7117], ["Se", "8j", 0.2368, 0.3344, 0.7132]]}}, "values": {"formation_energy_eV_per_atom": -0.866, "energy_above_hull_meV_per_atom": 3, "band_gap_eV": 0.98, "gap_is_direct": false, "least_direct_gap_eV": 1.39, "density_g_per_cm3": 7.75, "volume_Å3_per_atom": 29.56, "magnetic_order_without_4f_moments": "none", "formation_energy_with_spin_orbit_eV_per_atom": -0.783, "band_gap_with_spin_orbit_eV": 0.57, "least_direct_gap_with_spin_orbit_eV": 0.97, "dimensions_of_bonding": 3, "is_polar": false, "nearest_neighbours_Å": {"Sm–Se": 2.93, "Bi–Se": 2.94, "Tl–Se": 3.26}, "neighbours": {"Tl1": "6 Se (4 at 3.26 and 2 at 3.28 Å) [TlSe₆ octahedron, angles 81 to 99°]", "Tl2": "6 Se (4 at 3.26 and 2 at 3.28 Å) [TlSe₆ octahedron, angles 81 to 99°]", "Sm": "6 Se at 2.93 Å [SmSe₆ octahedron]", "Bi": "6 Se (2 at 2.94 and 4 at 2.95 Å) [BiSe₆ octahedron]", "Se1": "1 Sm at 2.93 Å, 2 Bi at 2.94 Å and 3 Tl (2 at 3.26 and 1 at 3.28 Å)", "Se2": "1 Sm at 2.93 Å, 2 Bi at 2.95 Å and 3 Tl (2 at 3.26 and 1 at 3.28 Å)"}, "lowest_mixture_of_other_formulas": [{"formula": "TlBiSe2", "space_group": "R-3m", "share_of_atoms": 0.667, "formation_energy_eV_per_atom": -0.505, "structure_is_from": "the Materials Project"}, {"formula": "TlSmSe2", "space_group": "R-3m", "share_of_atoms": 0.333, "formation_energy_eV_per_atom": -1.596, "structure_is_from": "the Materials Project"}], "energy_above_that_mixture_meV_per_atom": 3}, "notes_on_the_results": {"notes": ["Through its 6 Se, each Tl shares edges with 6 Tl, 2 Sm and 4 Bi, and corners with 2 Sm and 4 Bi. Through its 6 Se, Sm shares edges with 6 Tl and 6 Bi, and corners with 6 Tl. Through its 6 Se, Bi shares edges with 6 Tl, 3 Sm and 3 Bi, and corners with 6 Tl.", "The formation energy is relative to hcp Tl, rhombohedral Sm (with weak antiferromagnetic 5d moments in r²SCAN+rVV10; another order or stacking of that metal may lie slightly lower), rhombohedral Bi and trigonal Se.", "Formation energies here have false steps from one lanthanide to the next. The energy above the hull mostly cancels these steps. These calculations overstate the lanthanides' contraction. In our r²SCAN tests against measured cells, insulators' volumes were typically 2% too large with Pr or Nd and 1 to 2% too small with Dy to Tm, against 0.5% too large with Y, La or Lu. Sm's empty 4f level may really lie below the conduction band, and narrow the gap.", "No moments survive from a start with parallel spins.", "The band gap is indirect, from the zone-boundary point k = (0, 0, 0.5) to the zone-boundary point k = (0, 1, 0). The least direct gap lies at the zone-boundary point k = (0, 1, 0). Here k is in the reciprocal axes of the conventional cell.", "The earlier builds can't add it with PAW files that hold 4f electrons in the core. The two runs' gaps are 0.57 eV with the coupling and 0.98 eV without it."], "on_the_method": {"known_error": "On compounds with a large volume per atom in our tests, it missed measured formation enthalpies by 0.06 eV per atom and volumes by 1.7% on average. Its competing phases and elements may have used any of our builds. Put on one zero, their energies agreed within 0.13 meV per atom in nine of ten, but about one magnetic run in fifty ended in another state."}}, "run_times": {"relaxation_and_ground_state": ["The learned potential PET-OMat, first guess at the structure, which DFT may not use (12 atoms): 8 s on 4 vCPUs (Intel Xeon).", "Our DFT code, r²SCAN+rVV10 single point (12 atoms, 3×3×3 k-mesh, spin-polarised): 29 s on 4 vCPUs (Intel Xeon).", "Our DFT code, r²SCAN+rVV10 relaxation, 2 runs (12 atoms): 14 s (3×3×3 k-mesh, 5 steps) and 14 s (5×5×5 k-mesh, 2 steps) on 16 vCPUs (Intel Xeon).", "Our DFT code, r²SCAN+rVV10 single point with band energies (12 atoms, 3×3×3 k-mesh, bands at 70 k-points): 7 s on 16 vCPUs (AMD EPYC).", "Our DFT code, r²SCAN+rVV10 single point with band energies (12 atoms, 3×3×3 k-mesh, bands at 21 k-points): 25 s on 4 vCPUs (Intel Xeon).", "Our DFT code, r²SCAN+rVV10 single point with band energies (12 atoms, 3×3×3 k-mesh, bands at 10 k-points): 49 s on 4 vCPUs (Intel Xeon).", "Our DFT code, r²SCAN+rVV10+SOC single point with band energies (12 atoms, 3×3×3 k-mesh, bands at 10 k-points, with a search for the band edges over many further k-points): 2.4 min on 4 vCPUs (Intel Xeon).", "Together these used 26 vCPU-minutes."]}}